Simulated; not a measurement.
{"formula": "RuRh6Pt5", "space_group": "Immm", "property": "optical response and colour of a metal", "method": {"name": "r²SCAN", "program": "dft", "known_error": "In our tests on 21 metals, its reflectance near 633 nm missed the measured one by 4 percentage points in the median, but by 19 to 28 in copper, TiN and AuAl₂, and in an earlier test by 38 in VN."}, "notes": ["The spectrum is that of independent particles, without local fields or spin–orbit coupling. The free electrons' damping isn't calculated, but taken as 0.1 eV. The transitions between bands are smeared by 0.1 eV, and their lifetimes, which would smooth peaks and dips, are left out.", "A reflectance is a flat surface's at normal incidence, and the colour is that of its mirror reflection in daylight. They and ε are means over polarisations. The film is free-standing and has that mean ε, and the sunlight is AM1.5G. The sphere is far smaller than the wavelength, and a value for a range is a mean over photon energy.", "The lowest plasmon is taken as the first energy at which ε₁ rises through zero with an ε₂ under 2, or under 5 if that zero is sharp."], "caution": "The crystal's structure or ground state is in some doubt; see the notes after the results.", "values": {"unscreened_plasma_energy_of_free_electrons_eV": 6.03, "least_unscreened_plasma_energy_over_polarisations_eV": 5.86, "polarisation_of_plasmon_and_onset": "none, as they are those of the mean ε", "lowest_plasmon_eV": null, "interband_onset_eV": null, "reflectance_percent": {"450 nm": 76, "550 nm": 79, "633 nm": 81, "650 nm": 81}, "permittivity_at_633_nm": {"ε1": -32, "ε2": 29}, "interband_ε2": {"0.5 eV": 227, "0.75 eV": 102, "1 eV": 65, "1.25 eV": 49, "1.5 eV": 41, "2 eV": 27, "3 eV": 14, "5 eV": 4.1}, "plasmonic_quality_−ε1/ε2_at_633_nm": 1.1, "colour_CIELAB": {"L*": 91, "a*": 0, "b*": 2, "C*": 2}, "sunlight_absorbed_by_an_opaque_piece_percent": 17, "daylight_through_a_10_nm_film_percent": 12, "width_of_hyperbolic_range_eV": 0.0, "absorption_of_a_small_sphere_in_water_um2_per_um3": {"400 to 700 nm": 7.3, "700 to 1350 nm": 1.5}, "mean_interband_ε2_from_800_to_2500_nm": 81}, "structure": {"cell": {"a": 3.849, "b": 7.714, "c": 11.59}, "sites": [["Ru", "2a", 0, 0, 0], ["Rh", "4h", 0, 0.2564, 0.5], ["Rh", "8l", 0, 0.2473, 0.1649], ["Pt", "2d", 0.5, 0, 0.5], ["Pt", "4i", 0, 0, 0.3349], ["Pt", "4j", 0.5, 0, 0.1637]], "relaxed_in": "r²SCAN", "starting_structure": "a calculated one from the Alexandria database"}, "ground_state": {"method": "r²SCAN", "program": "dft", "energy_above_hull_meV_per_atom": 7, "magnetic_order": "none", "kind_of_order_is_decided_in_this_method": false}, "notes_on_the_results": {"notes": ["The free electrons' plasma energy is 6.03 eV (6.1 along a, 5.9 along b and 6.1 along c). The mean ε₁ first rises through zero at 8.49 eV, but with an ε₂ of 2.3 that is too damped to count as a plasmon. With such a loss a zero counts only if its width is under a fifth of its energy, and this one's width is 3.96 eV. The mean ε has no plasmon up to 24 eV.", "The mean ε₂ of the transitions between bands is already over 1 at 0.3 eV, the lowest energy that is looked at, so no onset is given.", "The absorption of a small sphere of it in water has no strong, clear peak between 0.5 and 5 eV, but rises to 103 μm² per μm³ by 5 eV. The sphere's plasmon needs ε₁ near −3.5 and a small ε₂.", "The remaining notes are on the crystal's structure and ground state.", "The magnetic order is undecided, since the lowest states are too close to rank with confidence."]}, "run_times": {"this_property": ["r²SCAN single point with independent-particle optics (12 atoms, 400 k-points, 100-point k-mesh for the optics, 221 bands, k·p interpolation between the k-points): 5.7 min on 4 vCPUs (Intel Xeon)."]}}